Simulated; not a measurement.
{"formula": "La3MgBi5", "space_group": "P6_3/mcm", "property": "Bader charges", "method": {"name": "r²SCAN+rVV10, with Bader's analysis of the density", "program": "our DFT code", "known_error": "In our tests on over 100 crystals, our DFT code's and VASP's mean charges of an element differed by 0.01 e in the median, and by about 0.3 e at most, in perchlorates, where our DFT code's match a calculation with all the electrons."}, "notes": ["Sites are numbered by element in the order of the structure's list, and are given only where an element's atoms differ by 0.05 e or more.", "A Bader charge is not an oxidation state: in a salt it's usually smaller, and in an alloy it also counts how the atoms share the space.", "Our own script averages the atoms' charges, and gives any maximum of the density on a bond between two like atoms of a non-metal or metalloid to those atoms.", "Electrons between the atoms, as in an electride, count as an atom's unless the density has a maximum there.", "The values leave out spin–orbit coupling."], "structure": {"cell": {"a": 9.807, "c": 6.537}, "sites": [["La", "6g", 0.38, 0, 0.25], ["Mg", "2b", 0, 0, 0], ["Bi", "4d", "1/3", "2/3", 0], ["Bi", "6g", 0.7349, 0, 0.25]], "relaxed_in": "r²SCAN+rVV10", "starting_structure": "a calculated one from the Materials Project"}, "values": {"mean_charges_e": {"La": 1.42, "Mg": 1.56, "Bi": -1.16}, "charges_of_unlike_sites_e": {"Bi1": -0.85, "Bi2": -1.37}, "mean_basin_volumes_Å3": {"La": 24.1, "Mg": 7.2, "Bi": 38.5}}, "ground_state": {"method": "r²SCAN+rVV10", "program": "our DFT code", "energy_above_hull_meV_per_atom": 46, "magnetic_order": "none"}, "run_times": {"this_property": ["Our DFT code, r²SCAN+rVV10 single point with Bader charges (18 atoms, 200 k-points): 20 s on 16 vCPUs (AMD EPYC)."]}}